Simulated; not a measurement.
{"series": "Responses to fields and strains: ZrO2 with 2 X on cation sites and 1 anion vacancy, in a cell of 32 formula units, as a (001) film at 0% strain", "what_changes": "the element X", "about": "These values are gathered from the members' own records, and the series may have further members that aren't given here. A pair of members is compared in the methods that have both. The methods disagree on it if two put it in opposite orders, each by more than any stated margin, and it's otherwise too close to tell if one is within that margin. Signs are counted likewise. A percentage is null where the mean size is within the margin. Agreement between methods doesn't show that they're right.", "quantities": [{"quantity": "the polar phase's static permittivity normal to the film", "methods_and_checks": ["DFT, for one domain at 0 K, from structures that the learned potential PET-MAD proposed. Each functional has its own relaxations. Against measurements, the static permittivity of stress-free cells in r²SCAN+rVV10 had errors of −31 to +145% (8 values) in HfO2 and its alloys and −11 to +27% (6 values) in ZrO2 and its alloys."], "members": [{"member": "Al", "r²SCAN+rVV10": 38.1, "r²SCAN": 37.6, "PBEsol": 40.6, "LDA": 35.9}, {"member": "Y", "r²SCAN+rVV10": 28.2, "r²SCAN": 28.9, "PBEsol": 28.9, "LDA": 27.6}, {"member": "La", "r²SCAN+rVV10": 28.9, "r²SCAN": 29.8, "PBEsol": 29.8, "LDA": 28.1}, {"member": "Gd", "r²SCAN+rVV10": 31.4, "r²SCAN": 31.6, "PBEsol": 31.5, "LDA": 34.1}, {"member": "Ga", "r²SCAN+rVV10": 35.5, "r²SCAN": 36.1, "PBEsol": 35.9, "LDA": 35.9}, {"member": "Sc", "r²SCAN+rVV10": 27.3, "r²SCAN": 28.1, "PBEsol": 28.1, "LDA": 26.5}, {"member": "In", "r²SCAN+rVV10": 27.2, "r²SCAN": 28.1, "PBEsol": 28.0, "LDA": 26.3}, {"member": "Nd", "r²SCAN+rVV10": 28.7, "r²SCAN": 29.6, "PBEsol": 29.6, "LDA": 28.0}, {"member": "Er", "r²SCAN+rVV10": 28.0, "r²SCAN": 28.7, "PBEsol": 28.7, "LDA": 27.4}, {"member": "Lu", "r²SCAN+rVV10": 27.4, "r²SCAN": 28.1, "PBEsol": 28.0, "LDA": 26.6}], "agreement": {"margin": 0.4, "all methods": {"on_each_member's_sign": {"agree": 10, "disagree": 0}, "on_each_pair's_order": {"agree": 38, "disagree": 0, "too_close_to_tell": 7}}, "r²SCAN against r²SCAN+rVV10": {"on_each_member's_sign": {"agree": 10, "disagree": 0}, "on_each_pair's_order": {"agree": 40, "disagree": 0, "too_close_to_tell": 5}, "mean_difference": 0.59, "mean_absolute_difference_as_percent_of_the_mean_size": 2.3, "mean_absolute_difference_in_changes_between_members_as_percent_of_their_mean_size": 10.8}, "PBEsol against r²SCAN+rVV10": {"on_each_member's_sign": {"agree": 10, "disagree": 0}, "on_each_pair's_order": {"agree": 40, "disagree": 0, "too_close_to_tell": 5}, "mean_difference": 0.84, "mean_absolute_difference_as_percent_of_the_mean_size": 2.8, "mean_absolute_difference_in_changes_between_members_as_percent_of_their_mean_size": 15.1}, "LDA against r²SCAN+rVV10": {"on_each_member's_sign": {"agree": 10, "disagree": 0}, "on_each_pair's_order": {"agree": 38, "disagree": 0, "too_close_to_tell": 7}, "mean_difference": -0.43, "mean_absolute_difference_as_percent_of_the_mean_size": 3.5, "mean_absolute_difference_in_changes_between_members_as_percent_of_their_mean_size": 30.7}}}, {"quantity": "the polar phase's e33, in C/m²", "methods_and_checks": ["DFT, for one domain at 0 K, from structures that the learned potential PET-MAD proposed. Each functional has its own relaxations. Signs are for an axis along the polarisation, as counted from the fluorite structure. This quantity wasn't checked against measurements in HfO2 or ZrO2."], "members": [{"member": "Al", "r²SCAN+rVV10": -1.34, "r²SCAN": -1.01, "PBEsol": -1.4, "LDA": -1.5}, {"member": "Y", "r²SCAN+rVV10": -1.51, "r²SCAN": -1.3, "PBEsol": -1.39, "LDA": -1.63}, {"member": "La", "r²SCAN+rVV10": -1.67, "r²SCAN": -1.48, "PBEsol": -1.57, "LDA": -1.83}, {"member": "Gd", "r²SCAN+rVV10": -1.24, "r²SCAN": -1.03, "PBEsol": -1.16, "LDA": -1.32}, {"member": "Ga", "r²SCAN+rVV10": -1.28, "r²SCAN": -1.11, "PBEsol": -1.2, "LDA": -1.32}, {"member": "Sc", "r²SCAN+rVV10": -1.43, "r²SCAN": -1.26, "PBEsol": -1.36, "LDA": -1.57}, {"member": "In", "r²SCAN+rVV10": -1.36, "r²SCAN": -1.21, "PBEsol": -1.29, "LDA": -1.49}, {"member": "Nd", "r²SCAN+rVV10": -1.72, "r²SCAN": -1.5, "PBEsol": -1.59, "LDA": -1.86}, {"member": "Er", "r²SCAN+rVV10": -1.49, "r²SCAN": -1.28, "PBEsol": -1.37, "LDA": -1.61}, {"member": "Lu", "r²SCAN+rVV10": -1.43, "r²SCAN": -1.24, "PBEsol": -1.34, "LDA": -1.56}], "agreement": {"margin": 0.015, "all methods": {"on_each_member's_sign": {"agree": 10, "disagree": 0}, "on_each_pair's_order": {"agree": 35, "disagree": 6, "too_close_to_tell": 4}}, "r²SCAN against r²SCAN+rVV10": {"on_each_member's_sign": {"agree": 10, "disagree": 0}, "on_each_pair's_order": {"agree": 42, "disagree": 2, "too_close_to_tell": 1}, "mean_difference": 0.205, "mean_absolute_difference_as_percent_of_the_mean_size": 14.2, "mean_absolute_difference_in_changes_between_members_as_percent_of_their_mean_size": 27.1}, "PBEsol against r²SCAN+rVV10": {"on_each_member's_sign": {"agree": 10, "disagree": 0}, "on_each_pair's_order": {"agree": 38, "disagree": 4, "too_close_to_tell": 3}, "mean_difference": 0.08, "mean_absolute_difference_as_percent_of_the_mean_size": 6.4, "mean_absolute_difference_in_changes_between_members_as_percent_of_their_mean_size": 28.7}, "LDA against r²SCAN+rVV10": {"on_each_member's_sign": {"agree": 10, "disagree": 0}, "on_each_pair's_order": {"agree": 42, "disagree": 0, "too_close_to_tell": 3}, "mean_difference": -0.122, "mean_absolute_difference_as_percent_of_the_mean_size": 8.4, "mean_absolute_difference_in_changes_between_members_as_percent_of_their_mean_size": 21.7}}}, {"quantity": "the polar phase's d33 with its plane clamped, in pm/V", "methods_and_checks": ["DFT, for one domain at 0 K, from structures that the learned potential PET-MAD proposed. Each functional has its own relaxations. Signs are for an axis along the polarisation, as counted from the fluorite structure. This quantity wasn't checked against measurements in HfO2 or ZrO2."], "members": [{"member": "Al", "r²SCAN+rVV10": -3.79, "r²SCAN": -2.71, "PBEsol": -4.56, "LDA": -4.15}, {"member": "Y", "r²SCAN+rVV10": -4.1, "r²SCAN": -3.5, "PBEsol": -3.89, "LDA": -4.4}, {"member": "La", "r²SCAN+rVV10": -4.87, "r²SCAN": -4.28, "PBEsol": -4.69, "LDA": -5.29}, {"member": "Gd", "r²SCAN+rVV10": -3.32, "r²SCAN": -2.76, "PBEsol": -3.2, "LDA": -3.51}, {"member": "Ga", "r²SCAN+rVV10": -3.39, "r²SCAN": -2.97, "PBEsol": -3.32, "LDA": -3.5}, {"member": "Sc", "r²SCAN+rVV10": -3.77, "r²SCAN": -3.31, "PBEsol": -3.71, "LDA": -4.14}, {"member": "In", "r²SCAN+rVV10": -3.59, "r²SCAN": -3.18, "PBEsol": -3.54, "LDA": -3.93}, {"member": "Nd", "r²SCAN+rVV10": -4.95, "r²SCAN": -4.26, "PBEsol": -4.69, "LDA": -5.32}, {"member": "Er", "r²SCAN+rVV10": -4.04, "r²SCAN": -3.44, "PBEsol": -3.83, "LDA": -4.32}, {"member": "Lu", "r²SCAN+rVV10": -3.83, "r²SCAN": -3.28, "PBEsol": -3.69, "LDA": -4.15}], "agreement": {"margin": 0.05, "all methods": {"on_each_member's_sign": {"agree": 10, "disagree": 0}, "on_each_pair's_order": {"agree": 35, "disagree": 6, "too_close_to_tell": 4}}, "r²SCAN against r²SCAN+rVV10": {"on_each_member's_sign": {"agree": 10, "disagree": 0}, "on_each_pair's_order": {"agree": 38, "disagree": 2, "too_close_to_tell": 5}, "mean_difference": 0.596, "mean_absolute_difference_as_percent_of_the_mean_size": 15.0, "mean_absolute_difference_in_changes_between_members_as_percent_of_their_mean_size": 31.0}, "PBEsol against r²SCAN+rVV10": {"on_each_member's_sign": {"agree": 10, "disagree": 0}, "on_each_pair's_order": {"agree": 39, "disagree": 2, "too_close_to_tell": 4}, "mean_difference": 0.053, "mean_absolute_difference_as_percent_of_the_mean_size": 5.2, "mean_absolute_difference_in_changes_between_members_as_percent_of_their_mean_size": 40.4}, "LDA against r²SCAN+rVV10": {"on_each_member's_sign": {"agree": 10, "disagree": 0}, "on_each_pair's_order": {"agree": 40, "disagree": 0, "too_close_to_tell": 5}, "mean_difference": -0.306, "mean_absolute_difference_as_percent_of_the_mean_size": 7.7, "mean_absolute_difference_in_changes_between_members_as_percent_of_their_mean_size": 16.5}}}, {"quantity": "the tetragonal phase's static permittivity normal to the film, with its fourfold axis in the film's plane", "methods_and_checks": ["DFT, for one domain at 0 K, from structures that the learned potential PET-MAD proposed. Each functional has its own relaxations. Against measurements, the static permittivity of stress-free cells in r²SCAN+rVV10 had errors of −31 to +145% (8 values) in HfO2 and its alloys and −11 to +27% (6 values) in ZrO2 and its alloys."], "members": [{"member": "Al", "note": "In r²SCAN the tetragonal cell has distorted with the cell's own period, and only 69% of the Hf and Zr that could have eight bonds keep them. That can halve its permittivity. The other methods are in a less distorted form.", "r²SCAN+rVV10": 52.3, "r²SCAN": 49.5, "PBEsol": 57.1, "LDA": 45.7}, {"member": "Y", "r²SCAN+rVV10": 59.4, "r²SCAN": 70.3, "PBEsol": 64.3, "LDA": 50.2}, {"member": "La", "r²SCAN+rVV10": 77.6, "r²SCAN": 95.6, "PBEsol": 75.0, "LDA": 59.7}, {"member": "Gd", "r²SCAN+rVV10": 61.3, "r²SCAN": 74.1, "PBEsol": 66.1, "LDA": 50.6}, {"member": "Ga", "r²SCAN+rVV10": 55.4, "r²SCAN": 64.3, "PBEsol": 60.2, "LDA": 47.8}, {"member": "Sc", "r²SCAN+rVV10": 63.0, "r²SCAN": 74.9, "PBEsol": 70.8, "LDA": 53.4}, {"member": "In", "r²SCAN+rVV10": 68.3, "r²SCAN": 78.7, "PBEsol": 76.1, "LDA": 57.7}, {"member": "Nd", "r²SCAN+rVV10": 52.8, "r²SCAN": 56.3, "PBEsol": 54.7, "LDA": 47.4}, {"member": "Er", "r²SCAN+rVV10": 59.2, "r²SCAN": 69.7, "PBEsol": 64.2, "LDA": 50.3}, {"member": "Lu", "r²SCAN+rVV10": 58.5, "r²SCAN": 67.9, "PBEsol": 63.7, "LDA": 50.5}], "agreement": {"margin": 0.6, "all methods": {"on_each_member's_sign": {"agree": 10, "disagree": 0}, "on_each_pair's_order": {"agree": 36, "disagree": 2, "too_close_to_tell": 7}}, "r²SCAN against r²SCAN+rVV10": {"on_each_member's_sign": {"agree": 10, "disagree": 0}, "on_each_pair's_order": {"agree": 43, "disagree": 0, "too_close_to_tell": 2}, "mean_difference": 9.35, "mean_absolute_difference_as_percent_of_the_mean_size": 16.3, "mean_absolute_difference_in_changes_between_members_as_percent_of_their_mean_size": 71.0}, "PBEsol against r²SCAN+rVV10": {"on_each_member's_sign": {"agree": 10, "disagree": 0}, "on_each_pair's_order": {"agree": 40, "disagree": 1, "too_close_to_tell": 4}, "mean_difference": 4.44, "mean_absolute_difference_as_percent_of_the_mean_size": 8.2, "mean_absolute_difference_in_changes_between_members_as_percent_of_their_mean_size": 35.9}, "LDA against r²SCAN+rVV10": {"on_each_member's_sign": {"agree": 10, "disagree": 0}, "on_each_pair's_order": {"agree": 37, "disagree": 0, "too_close_to_tell": 8}, "mean_difference": -9.45, "mean_absolute_difference_as_percent_of_the_mean_size": 15.5, "mean_absolute_difference_in_changes_between_members_as_percent_of_their_mean_size": 42.1}}}, {"quantity": "the monoclinic phase's static permittivity normal to the film, with its long axis (when stress-free) along the film's normal and its twofold axis in the film's plane", "methods_and_checks": ["DFT, for one domain at 0 K, from structures that the learned potential PET-MAD proposed. Each functional has its own relaxations. Against measurements, the static permittivity of stress-free cells in r²SCAN+rVV10 had errors of −31 to +145% (8 values) in HfO2 and its alloys and −11 to +27% (6 values) in ZrO2 and its alloys."], "members": [{"member": "Al", "r²SCAN+rVV10": 16.3, "r²SCAN": 16.6, "PBEsol": 16.9, "LDA": 16.1}, {"member": "Y", "r²SCAN+rVV10": 16.4, "r²SCAN": 16.9, "PBEsol": 17.1, "LDA": 16.1}, {"member": "La", "r²SCAN+rVV10": 17.5, "r²SCAN": 17.8, "PBEsol": 17.9, "LDA": 16.9}, {"member": "Gd", "r²SCAN+rVV10": 16.5, "r²SCAN": 16.9, "PBEsol": 17.1, "LDA": 16.1}, {"member": "Ga", "r²SCAN+rVV10": 16.7, "r²SCAN": 17.0, "PBEsol": 17.4, "LDA": 16.5}, {"member": "Sc", "r²SCAN+rVV10": 16.4, "r²SCAN": 16.8, "PBEsol": 17.1, "LDA": 16.1}, {"member": "In", "r²SCAN+rVV10": 16.3, "r²SCAN": 16.6, "PBEsol": 16.9, "LDA": 16.0}, {"member": "Nd", "r²SCAN+rVV10": 17.0, "r²SCAN": 17.4, "PBEsol": 17.4, "LDA": 16.4}, {"member": "Er", "r²SCAN+rVV10": 16.4, "r²SCAN": 16.8, "PBEsol": 17.0, "LDA": 16.0}, {"member": "Lu", "r²SCAN+rVV10": 16.3, "r²SCAN": 16.7, "PBEsol": 16.9, "LDA": 15.9}], "agreement": {"margin": 0.2, "all methods": {"on_each_member's_sign": {"agree": 10, "disagree": 0}, "on_each_pair's_order": {"agree": 19, "disagree": 0, "too_close_to_tell": 26}}, "r²SCAN against r²SCAN+rVV10": {"on_each_member's_sign": {"agree": 10, "disagree": 0}, "on_each_pair's_order": {"agree": 20, "disagree": 0, "too_close_to_tell": 25}, "mean_difference": 0.37, "mean_absolute_difference_as_percent_of_the_mean_size": 2.2, "mean_absolute_difference_in_changes_between_members_as_percent_of_their_mean_size": 18.3}, "PBEsol against r²SCAN+rVV10": {"on_each_member's_sign": {"agree": 10, "disagree": 0}, "on_each_pair's_order": {"agree": 22, "disagree": 0, "too_close_to_tell": 23}, "mean_difference": 0.59, "mean_absolute_difference_as_percent_of_the_mean_size": 3.6, "mean_absolute_difference_in_changes_between_members_as_percent_of_their_mean_size": 29.4}, "LDA against r²SCAN+rVV10": {"on_each_member's_sign": {"agree": 10, "disagree": 0}, "on_each_pair's_order": {"agree": 22, "disagree": 0, "too_close_to_tell": 23}, "mean_difference": -0.37, "mean_absolute_difference_as_percent_of_the_mean_size": 2.2, "mean_absolute_difference_in_changes_between_members_as_percent_of_their_mean_size": 40.6}}}]}